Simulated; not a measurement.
{"formula": "Ba12Ag6In", "space_group": "Im-3", "property": "Bader charges", "method": {"name": "r²SCAN, with Bader's analysis of the density", "program": "our DFT code", "known_error": "In our tests on over 100 crystals, our DFT code's and VASP's mean charges of an element differed by 0.01 e in the median, and by about 0.3 e at most, in perchlorates, where our DFT code's match a calculation with all the electrons."}, "notes": ["A Bader charge is not an oxidation state: in a salt it's usually smaller, and in an alloy it also counts how the atoms share the space.", "Our own script averages the atoms' charges, and gives any maximum of the density on a bond between two like atoms of a non-metal or metalloid to those atoms.", "Electrons between the atoms, as in an electride, count as an atom's unless the density has a maximum there."], "structure": {"cell": {"a": 11.734}, "sites": [["Ba", "24g", 0, 0.1814, 0.2956], ["Ag", "12e", 0.1201, 0, 0.5], ["In", "2a", 0, 0, 0]], "relaxed_in": "r²SCAN", "starting_structure": "a calculated one from the Alexandria database"}, "values": {"mean_charges_e": {"Ba": 0.88, "Ag": -1.25, "In": -2.26}, "mean_basin_volumes_Å3": {"Ba": 39.0, "Ag": 41.5, "In": 71.3}, "electrons_outside_the_atoms_per_formula_unit": 0.83}, "ground_state": {"method": "r²SCAN", "program": "our DFT code", "energy_above_hull_meV_per_atom": 25, "magnetic_order": "none"}, "notes_on_the_results": {"notes": ["The density has maxima away from the nuclei, whose 0.83 electrons per formula unit belong to no atom.", "The basins leave out 2% of the cell, where the density is under 0.001 electrons per bohr³ or belongs to no atom."]}, "run_times": {"this_property": ["Our DFT code, r²SCAN single point with Bader charges (19 atoms, 5×5×5 k-mesh): 17 s on 16 vCPUs (Intel Xeon)."]}}